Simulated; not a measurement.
{"formula": "Ca3LaIr", "space_group": "C2/m", "property": "surface energy and work function", "of": {"face": "(1 1 -1)", "termination": "Ca, with Ca at 0.70 Å and CaLa at 1.04 Å beneath it as cut"}, "method": {"name": "r²SCAN on a slab", "program": "dft", "known_error": "In our r²SCAN tests, work functions were 0.2 eV too low on average and up to 0.7 (37 faces of 16 crystals), and five elements' mean surface energies within 21% of measurement; compounds' are untested."}, "notes": ["The surface stress is rough: in our test on one face of a metal, it went from 0.8 to 1.9 N/m with the mesh and the thickness.", "The cut breaks 5.4 Ca–Ca (3.45 to 3.62 Å) and 3.6 Ca–Ir (3.35 Å) bonds per nm², for the two new faces together.", "The slab is bare and stoichiometric. A learned potential (PET-OMat) chose its cut and starting positions, from which r²SCAN relaxed it. A reconstruction may have been missed, and no other thickness was tried.", "The values leave out spin–orbit coupling."], "structure": {"cell": {"a": 12.238, "b": 9.223, "c": 8.502, "beta": 133.49}, "sites": [["Ca", "4i", 0.0494, 0, 0.3587], ["Ca", "8j", 0.2458, 0.196, 0.1898], ["La", "4i", 0.452, 0, 0.7549], ["Ir", "4i", 0.2696, 0, 0.8827]], "relaxed_in": "r²SCAN", "starting_structure": "a calculated one from the Alexandria database", "slab": {"atoms": 30, "thickness_A": 18.8, "surface_cell": {"a": 7.66, "b": 7.71, "gamma": 109.4}}}, "values": {"surface_energy_J_per_m2": 0.45, "work_function_eV": 2.65, "tensile_surface_stress_averaged_over_directions_N_per_m": 0.3, "outer_atoms_move_out_from_slab_middle_A": {"Ca": 0.01}}, "ground_state": {"method": "r²SCAN", "program": "dft", "energy_above_hull_meV_per_atom": 14, "magnetic_order": "none"}, "run_times": {"this_property": ["The learned potential PET-OMat, first guess at the structure, which DFT may not use (10 atoms): 12 s on 4 vCPUs (AMD EPYC).", "The learned potential PET-OMat, screening and relaxations of candidate slabs, 3 runs (at most 112 atoms): from 45 s (1 face) to 4.8 min (15 faces) on 16 vCPUs (AMD EPYC), summing to 7.4 min.", "r²SCAN relaxation in a fixed cell, 3 runs (25 k-points, cell with vacuum): from 91 s (30 atoms, 5 steps) to 2.0 min (20 atoms, 7 steps) on 16 vCPUs (Intel Xeon), summing to 5.3 min.", "r²SCAN single point, 6 runs: from 41 s (10 atoms, 704 k-points) to 3.2 min (30 atoms, 64 k-points, cell with vacuum) on 16 vCPUs (Intel Xeon), summing to 9.0 min.", "Together these used 5.8 vCPU-hours.", "These runs were for 3 cuts of its faces together."]}}